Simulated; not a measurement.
{"formula": "Ta3V3C", "space_group": "Fd-3m", "property": "electric field gradients and quadrupole couplings", "method": {"name": "r²SCAN", "program": "dft", "known_error": "In our tests on 74 crystals, 83 quadrupole couplings of various elements lay typically 10% from the measured ones, and within 25% four times in five, though small ones can be far off."}, "notes": ["The gradients are for atoms at rest. Vzz is the tensor's principal value of largest size. A coupling is the size of eQVzz/h, for the isotope's tabulated quadrupole moment Q (Stone, IAEA, INDC(NDS)-0833, 2021). A site's number counts its element's sites in the structure's order.", "Spin–orbit coupling is left out, which can move the gradients at and beside Ta. In our tests it moved some heavy elements' by next to nothing, and Bi's in Bi₂Se₃ by over half."], "caution": "Some of these results are doubtful; see the notes after them.", "structure": {"origin_choice": 2, "cell": {"a": 11.684}, "sites": [["Ta", "48f", 0.4356, 0.125, 0.125], ["V", "16c", 0, 0, 0], ["V", "32e", 0.2054, 0.2054, 0.2054], ["C", "16d", 0.5, 0.5, 0.5]], "relaxed_in": "r²SCAN", "starting_structure": "a calculated one from the Alexandria database"}, "values": {"sites": {"Ta": {"Vzz_1e21_V_per_m2": -17.7, "asymmetry": 0.26, "isotope": "181Ta", "quadrupole_coupling_size_MHz": 1360, "highest_NQR_line_MHz": 289}, "V1": {"Vzz_1e21_V_per_m2": 2.62, "asymmetry": 0.0, "Vzz_axis": "along ⟨111⟩", "isotope": "51V", "quadrupole_coupling_size_MHz": 3.3, "highest_NQR_line_MHz": 0.706}, "V2": {"Vzz_1e21_V_per_m2": -1.68, "asymmetry": 0.0, "Vzz_axis": "along ⟨111⟩", "isotope": "51V", "quadrupole_coupling_size_MHz": 2.11, "highest_NQR_line_MHz": 0.451}, "C": {"Vzz_1e21_V_per_m2": 0.01}}}, "ground_state": {"method": "r²SCAN", "program": "dft", "energy_above_hull_meV_per_atom": 22, "magnetic_order": "none"}, "notes_on_the_results": {"notes": ["By Löwdin's projections, V1's d orbitals hold 4.02 electrons, and dxy + dx²−y² − (dxz + dyz)/2 − dz² is −0.25, with z along the axis of Vzz; V2's d orbitals hold 3.97 electrons, and dxy + dx²−y² − (dxz + dyz)/2 − dz² is −0.02, with z along the axis of Vzz. These counts move charge from anions to cations, so they compare only between sites with like neighbours, and to about 0.03 electron. A positive imbalance makes Vzz more positive, but uneven p orbitals, which aren't counted, often outweigh it.", "At Ta and C, a coarser mesh of k-points may change the gradient by up to a quarter, or by 0.04 × 10²¹ V/m² where it is small.", "At C the asymmetry comes out as 0.00. Only Vzz is given as a value, and it shows only that the gradient is near zero, since in a metal so small a one may be mostly the k-mesh's noise."]}, "run_times": {"this_property": ["r²SCAN single point with electric field gradients (28 atoms, 7×7×7 k-mesh): 14 s on 16 vCPUs (AMD EPYC).", "r²SCAN single point with electric field gradients (28 atoms, 5×5×5 k-mesh): 21 s on 4 vCPUs (AMD EPYC).", "r²SCAN single point (28 atoms, 6×6×6 k-mesh): 38 s on 4 vCPUs (AMD EPYC).", "Together these used 7.7 vCPU-minutes."]}}